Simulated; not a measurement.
{"formula": "RbCO2N5", "space_group": "Cc", "property": "refractive index and optical absorption", "method": {"name": "r²SCAN by independent particles, moved to HSE06's gap, without excitons, local fields, phonons or spin–orbit coupling", "program": "dft", "known_error": "In our tests on 54 crystals with direct gaps over 1.2 eV, it missed the refractive index measured below the gap by 3% on average, while Abbe numbers were about a quarter too high, and absorption near the edge was often only half the measured."}, "notes": ["Local fields, which are strong in a molecule or a molecular ion, would lower the index most along its bonds, and can halve the birefringence, though they hardly changed a carbonate's.", "Coordinates of k are in the reciprocal axes of the conventional cell.", "The remaining notes are on the crystal's structure and ground state.", "The gap in r²SCAN is typically 20 to 30% too narrow, by our tests."], "values": {"refractive_index_at_long_wavelengths": 1.68, "electronic_permittivity": 2.83, "refractive_index_at_589_nm": 1.73, "refractive_index_at_589_nm_by_polarisation": {"at 11° from c": 1.6, "along b": 1.74, "at 15° from a": 1.83}, "birefringence_at_long_wavelengths": 0.222, "birefringence_at_589_nm": 0.236, "abbe_number": 21, "onset_of_direct_absorption_at_1_per_μm_eV": 4.27, "onset_above_band_gap_eV": 0.0, "onset_of_direct_absorption_at_10_per_μm_eV": 4.3, "direct_absorption_at_589_nm_per_μm": 0, "efficiency_of_an_ideal_solar_cell_0.5_μm_thick_by_direct_absorption_percent": 0.0}, "structure": {"cell": {"a": 12.038, "b": 5.159, "c": 8.805, "beta": 93.95}, "sites": [["Rb", "4a", 0, 0.0562, 0], ["C", "4a", 0.2489, 0.263, 0.7807], ["O", "4a", 0.2253, 0.0967, 0.4252], ["O", "4a", 0.3926, 0.0491, 0.9061], ["N", "4a", 0.1396, 0.4981, 0.1514], ["N", "4a", 0.1413, 0.2935, 0.7396], ["N", "4a", 0.2429, 0.4096, 0.1416], ["N", "4a", 0.2911, 0.0585, 0.8769], ["N", "4a", 0.314, 0.4417, 0.7235]], "relaxed_in": "r²SCAN", "starting_structure": "a measured one from the Crystallography Open Database"}, "ground_state": {"method": "r²SCAN", "program": "dft", "energy_above_hull_meV_per_atom": 626, "magnetic_order": "none"}, "notes_on_the_results": {"notes": ["Every transition is moved up by 1.01 eV, which makes the least direct gap 4.27 eV, as in HSE06. That is also its band gap.", "The transition across r²SCAN's least direct gap, at the zone-boundary point k = (1, 0, 0), is weak: its Kane energy 2|p|²/m is 0.32 eV, as a mean over polarisations. That is summed over the 2 transitions within about 0.03 eV of the lowest. The first transition at that point whose mean Kane energy is 1 eV or more lies 1.65 eV higher. But absorption is strong just above that gap, so the transition across the least direct gap doesn't describe the edge.", "Up to 11 eV, the mean ε₂, smoothed, has 6 peaks, of which the lowest in energy and the most prominent are 4.2 at 4.8 eV, 4.8 at 5.9 eV, 2.6 at 8.0 eV and 2.9 at 9.6 eV.", "The onsets share the error of HSE06's gap. In our tests on crystals other than halides to which it gave 4 to 6 eV, HSE06 missed 14 measured band gaps by 0.4 eV on average, nearly always too narrow, and 28 edges of absorption by as much, either way."]}, "run_times": {"this_property": ["HSE06 single point with band energies (18 atoms, 30 k-points, bands at 6 k-points): 22 s on 16 vCPUs (AMD EPYC).", "r²SCAN single point with independent-particle optics, 2 runs (18 atoms, 72 k-points): 27 s (1 k-point for the optics, 30 empty bands) and 3.9 min (58 empty bands) on 4 vCPUs (AMD EPYC).", "Together these used 23 vCPU-minutes."]}}